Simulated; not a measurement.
{"formula": "Rb3Mn2Cl2F5", "space_group": "I4/mmm", "property": "magnetic ground state among collinear orders", "method": {"name": "r²SCAN+U (U = 1.7 eV on Mn)", "program": "dft", "known_error": "On oxides and halides with a U in our tests, it told rightly whether a magnet has a net moment or is an antiferromagnet in 158 of 184, missed measured ordered moments by 0.3 μB on average, and gave an order to 10 of 11 that really have none. Its competing phases and elements may have used any of our builds. Put on one zero, their energies agreed within 0.13 meV per atom in nine of ten, but about one magnetic run in fifty ended in another state."}, "notes": ["The moments are spins alone, and a site's is that within a sphere whose radius is about 0.4 of its atom's shortest bond.", "In our tests on five chlorides and bromides, the gap in r²SCAN with a U was up to 1.5 eV too narrow. We have tested no fluoride, whose gap may be several eV too narrow."], "caution": "Some of these results are doubtful; see the notes after them.", "values": {"magnetic_order": "antiferromagnetic", "kind_of_order_is_decided_in_this_method": true, "net_moment_μB_per_formula_unit": 0.0, "site_moments_μB": {"Mn": [4.21, -4.21]}, "list_of_orders": [{"order": "the ground state's order (spins opposed in all of the Mn–Mn pairs at 4.17 Å, all at 4.38 Å and half at 8.49 Å)", "energy_meV_per_magnetic_atom": -19.1}, {"order": "spins opposed in none of the Mn–Mn pairs at 4.17 Å, all at 4.38 Å and half at 8.49 Å", "energy_meV_per_magnetic_atom": -14.4}, {"order": "spins opposed in all of the Mn–Mn pairs at 4.17 Å, half at 4.38 Å and half at 8.49 Å", "energy_meV_per_magnetic_atom": -12.5}, {"order": "spins opposed in none of the Mn–Mn pairs at 4.17 Å, half at 4.38 Å and half at 8.49 Å", "energy_meV_per_magnetic_atom": -7.4}, {"order": "parallel spins", "energy_meV_per_magnetic_atom": 0}]}, "structure": {"cell": {"a": 4.378, "c": 24.155}, "sites": [["Rb", "2a", 0, 0, 0], ["Rb", "4e", 0, 0, 0.1691], ["Mn", "4e", 0, 0, 0.4137], ["Cl", "4e", 0, 0, 0.3091], ["F", "2b", 0, 0, 0.5], ["F", "8g", 0, 0.5, 0.0843]], "relaxed_in": "r²SCAN+U (U = 1.7 eV on Mn)", "starting_structure": "a calculated one from the Alexandria database"}, "ground_state": {"method": "r²SCAN+U", "program": "dft", "energy_above_hull_meV_per_atom": 16}, "notes_on_the_results": {"notes": ["By their coarse meshes of k-points, the list's energies can be several meV off.", "Spins are opposed in all of the Mn–Mn pairs at 4.17 Å and in all at 4.38 Å. The pairs that F bridges at over 140° are Mn–F–Mn at 4.17 Å (180°) and 4.38 Å (177°), all opposed.", "This is the lowest state found from eight collinear starts. The list's distances and energies, per Mn, are from rougher runs with fewer k-points, on the structure relaxed from parallel spins. With the full k-points, and relaxed only where that promised a gain, this state lies 19.1 meV per Mn below parallel spins. Relaxing this order promised next to no gain, so its structure is the one to which the parallel start relaxed. The list leaves out further states, from −5.5 up."]}}